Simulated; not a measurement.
{"formula": "La2Pd9Al", "space_group": "Cmmm", "property": "optical response and colour of a metal", "method": {"name": "r²SCAN", "program": "dft", "known_error": "In our tests on 21 metals, its reflectance near 633 nm missed the measured one by 4 percentage points in the median, but by 19 to 28 in copper, TiN and AuAl₂, and in an earlier test by 38 in VN."}, "notes": ["The spectrum is that of independent particles, without local fields or spin–orbit coupling. The free electrons' damping isn't calculated, but taken as 0.1 eV. The transitions between bands are smeared by 0.1 eV, and their lifetimes, which would smooth peaks and dips, are left out.", "A reflectance is a flat surface's at normal incidence, and the colour is that of its mirror reflection in daylight. They and ε are means over polarisations. The film is free-standing and has that mean ε, and the sunlight is AM1.5G. The sphere is far smaller than the wavelength, and a value for a range is a mean over photon energy.", "r²SCAN misplaces the f levels of La, so the transitions from or to them are unreliable.", "The lowest plasmon is taken as the first energy at which ε₁ rises through zero with an ε₂ under 2, or under 5 if that zero is sharp. The strongest peak of energy loss can lie far higher. Over 8 eV ε₁ often grazes zero, so the plasmon can be many eV wide, and another zero could have counted. Its energy hasn't been tested against measurement."], "values": {"unscreened_plasma_energy_of_free_electrons_eV": 3.64, "least_unscreened_plasma_energy_over_polarisations_eV": 3.1, "polarisation_of_plasmon_and_onset": "along b", "lowest_plasmon_eV": 9.45, "interband_onset_eV": null, "reflectance_percent": {"450 nm": 55, "550 nm": 58, "633 nm": 61, "650 nm": 61}, "permittivity_at_633_nm": {"ε1": -5.0, "ε2": 24}, "interband_ε2": {"0.5 eV": 44, "0.75 eV": 34, "1 eV": 37, "1.25 eV": 36, "1.5 eV": 31, "2 eV": 23, "3 eV": 12, "5 eV": 7.0}, "plasmonic_quality_−ε1/ε2_at_633_nm": 0.21, "colour_CIELAB": {"L*": 81, "a*": 2, "b*": 3, "C*": 3}, "sunlight_absorbed_by_an_opaque_piece_percent": 40, "daylight_through_a_10_nm_film_percent": 23, "width_of_hyperbolic_range_eV": 0.0, "absorption_of_a_small_sphere_in_water_um2_per_um3": {"400 to 700 nm": 16, "700 to 1350 nm": 4.3}, "mean_interband_ε2_from_800_to_2500_nm": 36}, "structure": {"cell": {"a": 5.492, "b": 8.964, "c": 8.94}, "sites": [["La", "4k", 0, 0, 0.2336], ["Pd", "2b", 0.5, 0, 0], ["Pd", "4e", 0.25, 0.25, 0], ["Pd", "4f", 0.25, 0.25, 0.5], ["Pd", "8n", 0, 0.3401, 0.2556], ["Al", "2c", 0.5, 0, 0.5]], "relaxed_in": "r²SCAN", "starting_structure": "a guess, made by putting other elements into another crystal's structure, and relaxing or resizing it with learned potentials"}, "ground_state": {"method": "r²SCAN", "program": "dft", "energy_above_hull_meV_per_atom": 20, "magnetic_order": "none"}, "notes_on_the_results": {"notes": ["The free electrons' plasma energy is 3.64 eV (3.5 along a, 4.2 along b and 3.1 along c). The plasmon is given for light polarised along b, where the crystal conducts best. That polarisation's ε₁ first rises through zero at 0.94 eV, but with an ε₂ of 23 that is too damped to count as a plasmon. The lowest zero that is sharp, or has little loss, is the plasmon at 9.45 eV. By axis, the lowest plasmons are: none under 8 eV (a zero at 0.77 eV is too damped) along a, none under 8 eV (a zero at 0.94 eV is too damped) along b and 7.98 eV (a zero at 0.42 eV is too damped) along c.", "For light polarised along b, the ε₂ of the transitions between bands is already over 1 at 0.3 eV, the lowest energy that is looked at, so no onset is given. A clear window, in which it stays under 1 just above the plasmon, is looked for only where the plasmon lies under 5 eV.", "At 633 nm, by axis, ε is −2.6 + 26i along a, 1.1 + 23i along b and −13 + 22i along c. Depending on the polarisation, it reflects 60% along a, 55% along b and 69% along c, a contrast of 14 points.", "The absorption of a small sphere of it in water has no strong, clear peak between 0.5 and 5 eV, but rises to 74 μm² per μm³ by 5 eV. The sphere's plasmon needs ε₁ near −3.5 and a small ε₂.", "From 1.21 eV to 2.04 eV, ε₁ is negative for one polarisation and positive for another, and that is the widest of several such stretches. But to count as hyperbolic it has to be larger in size than ε₂ in both, and no such range is 0.05 eV wide. Within that stretch it comes nearest at 1.41 eV, where ε is 8.7 + 27i along a, 3.4 + 26i along b and −16 + 49i along c."]}, "run_times": {"this_property": ["r²SCAN single point with independent-particle optics (12 atoms, 288 k-points, 144-point k-mesh for the optics, 229 bands, k·p interpolation between the k-points): 4.2 min on 4 vCPUs (AMD EPYC)."]}}